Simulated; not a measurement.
{"formula": "Sc2HfZrP4", "space_group": "P2/m", "property": "optical response and colour of a metal", "method": {"name": "r²SCAN", "program": "dft", "known_error": "In our tests on 21 metals, its reflectance near 633 nm missed the measured one by 4 percentage points in the median, but by 19 to 28 in copper, TiN and AuAl₂, and in an earlier test by 38 in VN."}, "notes": ["The spectrum is that of independent particles, without local fields or spin–orbit coupling. The free electrons' damping isn't calculated, but taken as 0.1 eV. The transitions between bands are smeared by 0.1 eV, and their lifetimes, which would smooth peaks and dips, are left out.", "A reflectance is a flat surface's at normal incidence, and the colour is that of its mirror reflection in daylight. They and ε are means over polarisations. The film is free-standing and has that mean ε, and the sunlight is AM1.5G. The sphere is far smaller than the wavelength, and a value for a range is a mean over photon energy. The dip is the lowest clear local minimum from 390 to 750 nm, and its place is only rough.", "The lowest plasmon is taken as the first energy at which ε₁ rises through zero with an ε₂ under 2, or under 5 if that zero is sharp. The strongest peak of energy loss can lie far higher. Over 8 eV ε₁ often grazes zero, so the plasmon can be many eV wide, and another zero could have counted. Its energy hasn't been tested against measurement."], "values": {"unscreened_plasma_energy_of_free_electrons_eV": 5.28, "least_unscreened_plasma_energy_over_polarisations_eV": 5.07, "polarisation_of_plasmon_and_onset": "none, as they are those of the mean ε", "lowest_plasmon_eV": 18.61, "interband_onset_eV": null, "reflectance_percent": {"450 nm": 41, "550 nm": 35, "633 nm": 32, "650 nm": 32}, "permittivity_at_633_nm": {"ε1": 5.2, "ε2": 7.9}, "dip_in_reflectance": {"wavelength_nm": 670, "reflectance_percent": 31}, "interband_ε2": {"0.5 eV": 8.2, "0.75 eV": 7.7, "1 eV": 6.6, "1.25 eV": 6.5, "1.5 eV": 6.6, "2 eV": 7.7, "3 eV": 11, "5 eV": 9.8}, "colour_CIELAB": {"L*": 65, "a*": -1, "b*": -7, "C*": 7}, "sunlight_absorbed_by_an_opaque_piece_percent": 52, "daylight_through_a_10_nm_film_percent": 42, "width_of_hyperbolic_range_eV": 0.0, "absorption_of_a_small_sphere_in_water_um2_per_um3": {"400 to 700 nm": 14, "700 to 1350 nm": 13}, "mean_interband_ε2_from_800_to_2500_nm": 7.1}, "structure": {"cell": {"a": 6.457, "b": 3.727, "c": 6.485, "beta": 109.37}, "sites": [["Sc", "1a", 0, 0, 0], ["Sc", "1e", 0.5, 0.5, 0], ["Hf", "1f", 0, 0.5, 0.5], ["Zr", "1g", 0.5, 0, 0.5], ["P", "2m", 0.2474, 0, 0.7485], ["P", "2n", 0.2479, 0.5, 0.25]], "relaxed_in": "r²SCAN", "starting_structure": "a calculated one from the Alexandria database"}, "ground_state": {"method": "r²SCAN", "program": "dft", "energy_above_hull_meV_per_atom": 11, "magnetic_order": "none"}, "notes_on_the_results": {"notes": ["The free electrons' plasma energy is 5.28 eV (5.4 at 3° from a, 5.4 along b and 5.1 nearly perpendicular to the ab plane). The mean ε₁ first rises through zero at 1.51 eV, but with an ε₂ of 7.4 that is too damped to count as a plasmon. The lowest zero that is sharp, or has little loss, is the plasmon at 18.61 eV.", "Up to 8 eV, the mean ε₂ of the transitions between bands has a local peak of 13 at 2.8 eV. It is already over 1 at 0.3 eV, the lowest energy that is looked at, so no onset is given. A clear window, in which it stays under 1 just above the plasmon, is looked for only where the plasmon lies under 5 eV.", "Between 0.5 and 5 eV, a small sphere of it in water absorbs with its most prominent peak at 1.39 eV, where its cross-section for each volume is 19 μm² per μm³ and ε is −2.5 + 7.3i for the polarisation that absorbs most. By 5 eV that cross-section has risen further, to 44. The sphere's plasmon needs ε₁ near −3.5 and a small ε₂.", "From 7.74 eV to 8 eV, the highest that is looked at, ε₁ is negative for one polarisation and positive for another, and that is the widest of several such stretches. But to count as hyperbolic it has to be larger in size than ε₂ in both, and no such range is 0.05 eV wide. Within that stretch it comes nearest at 7.83 eV, where ε is −0.34 + 4.9i nearly perpendicular to the bc plane and 0.33 + 5.3i at 9° from c."]}, "run_times": {"this_property": ["r²SCAN single point with independent-particle optics (8 atoms, 384 k-points, 192-point k-mesh for the optics, 107 bands, k·p interpolation between the k-points): 76 s on 4 vCPUs (AMD EPYC)."]}}